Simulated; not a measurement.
{"formula": "Ba2MoN3", "space_group": "P-1", "property": "relaxed structure and formation energy", "method": {"name": "r²SCAN", "program": "dft", "known_error": "On compounds other than oxides and halides in our tests, it missed measured formation enthalpies by 0.06 eV per atom and volumes by 1.6% on average. Its competing phases and elements may have used any of our builds. Put on one zero, their energies agreed within 0.13 meV per atom in nine of ten, but about one magnetic run in fifty ended in another state."}, "notes": ["A learned potential took the relaxation's first steps, and DFT finished it. No distortion of lower symmetry was looked for, except any that an order of spins or orbitals brings, so the crystal may be unstable against one.", "The hull is built from a list of measured and predicted phases of these elements, in the same method. Most of those were relaxed by a learned potential and then loosely by DFT, which in a few left the potential's cell as it was.", "In our tests the cohesive energies of 22 transition metals missed by 0.4 eV per atom on average, and a compound carries its elements' errors in proportion.", "A label such as Ba1 counts that element's sites, in the structure's order.", "The formation energy is relative to bcc Ba, bcc Mo and N₂ molecules."], "values": {"formation_energy_eV_per_atom": -1.038, "energy_above_hull_meV_per_atom": 0, "cohesive_energy_eV_per_atom": 5.05, "band_gap_eV": 0.75, "gap_is_direct": false, "least_direct_gap_eV": 0.78, "density_g_per_cm3": 5.84, "volume_Å3_per_atom": 19.56, "magnetic_order": "none", "dimensions_of_bonding": 3, "is_polar": false, "nearest_neighbours_Å": {"Mo–N": 1.82, "Ba–N": 2.75}, "neighbours": {"Ba1": "7 N (6 at 2.78 to 2.95 and 1 at 3.45 Å) and 3 Mo (1 at 3.44, 1 at 3.49 and 1 at 3.50 Å) [1 more N at 4.01 Å]", "Ba2": "7 N (6 at 2.75 to 3.16 and 1 at 3.54 Å) [2 more N at 4.04 to 4.09 Å]", "Mo": "4 N at 1.82 to 2.03 Å and 1 Mo at 2.71 Å [MoN₄ tetrahedron, uneven bonds, angles 96 to 117°]", "N1": "1 Mo at 1.85 Å and 5 Ba (4 at 2.75 to 3.15 and 1 at 3.54 Å)", "N2": "2 Mo at 2.01 and 2.03 Å (84° apart) and 4 Ba at 2.84 to 3.16 Å", "N3": "1 Mo at 1.82 Å and 5 Ba (4 at 2.80 to 2.95 and 1 at 3.45 Å)"}, "shortest_distances_of_other_pairs_Å": {"Ba–Ba": 3.56}, "lowest_mixture_of_other_formulas": [{"formula": "Ba5Mo2N7", "space_group": "P-1", "share_of_atoms": 0.933, "formation_energy_eV_per_atom": -1.064, "structure_is_by_analogy": true}, {"formula": "Mo5N6", "space_group": "P6_3/mcm", "share_of_atoms": 0.061, "formation_energy_eV_per_atom": -0.595, "structure_is_by_analogy": true}, {"formula": "Mo", "share_of_atoms": 0.006}], "energy_above_that_mixture_meV_per_atom": -9}, "structure": {"cell": {"a": 6.201, "b": 6.446, "c": 7.196, "alpha": 72.34, "beta": 67.64, "gamma": 63.36}, "sites": [["Ba", "2i", 0.0799, 0.1911, 0.1804], ["Ba", "2i", 0.3411, 0.5666, 0.2958], ["Mo", "2i", 0.3571, 0.059, 0.6864], ["N", "2i", 0.1148, 0.3506, 0.7446], ["N", "2i", 0.3165, 0.9107, 0.4967], ["N", "2i", 0.4142, 0.8374, 0.9082]], "relaxed_in": "r²SCAN", "before_relaxation": {"source": "a guess, made by putting other elements into a known structure and scaling its cell", "space_group": "P-1", "cell": {"a": 6.147, "b": 6.4, "c": 7.158, "alpha": 72.72, "beta": 68.02, "gamma": 64.44}, "sites": [["Ba", "2i", 0.084, 0.1842, 0.1708], ["Ba", "2i", 0.3431, 0.5544, 0.3049], ["Mo", "2i", 0.3599, 0.0582, 0.6837], ["N", "2i", 0.129, 0.3568, 0.7391], ["N", "2i", 0.309, 0.9133, 0.4924], ["N", "2i", 0.3997, 0.8369, 0.9122]]}}, "notes_on_the_results": {"notes": ["Through its 7 N, Ba1 shares a face with 1 Ba, edges with 9 Ba and 3 Mo, and corners with 5 Ba and 3 Mo. Through its 7 N, Ba2 shares faces with 2 Ba, edges with 7 Ba and 3 Mo, and corners with 5 Ba and 3 Mo. Through its 4 N, Mo shares edges with 6 Ba and 1 Mo, and corners with 6 Ba.", "Another structure of this formula, one from the Materials Project in space group Cmce, lies 40 meV per atom above the crystal.", "No moments survive from a start with parallel spins.", "The band gap is indirect, from a point near k = (0.06, 0.27, −0.12) to a point near k = (0.02, −0.32, 0.19). At their nearest, the two edges' k-points lie 0.14 Å⁻¹ apart. The least direct gap lies at a point near k = (0.01, −0.31, 0.18). Here k is in the reciprocal axes of the conventional cell.", "At its size, the gap in r²SCAN is typically 20 to 40% too narrow, by our tests, and can be under half the real one."]}, "run_times": {"relaxation_and_ground_state": ["The learned potential PET-MAD, first guess at the structure, which DFT may not use (12 atoms): 16 s on 4 vCPUs (AMD EPYC).", "r²SCAN single point (12 atoms, 48 k-points, spin-polarised): 22 s on 4 vCPUs (AMD EPYC).", "r²SCAN single point, 2 runs (12 atoms): 11 s (180 k-points) and 25 s (6×6×6 k-mesh) on 16 vCPUs.", "r²SCAN relaxation (12 atoms, 80 k-points, 7 steps): 12 s on 16 vCPUs (AMD EPYC).", "r²SCAN single point with band energies, 3 runs (12 atoms, 100 k-points): from 6 s (bands at 15 k-points) to 8 s (bands at 45 k-points) on 16 vCPUs (AMD EPYC), summing to 21 s.", "Together these used 21 vCPU-minutes."]}}